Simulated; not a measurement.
{"formula": "BiInF6", "space_group": "R-3", "property": "Seebeck coefficient against doping and temperature", "of": {"carriers": "holes"}, "method": {"name": "Boltzmann equation at a constant relaxation time, on HSE06's bands with spin–orbit coupling, as our own script fitted them to its levels and r²SCAN's", "program": "The DFT code and BoltzTraP2 26.3.1", "known_error": "In our only tests with gaps over 1 eV in r²SCAN, on three oxides and TiCoSb, whose gaps reach 2.2 eV, it fell short of all 14 measured coefficients, typically by a third."}, "notes": ["BoltzTraP2 interpolated the bands from 270 k-points that symmetry leaves distinct, and misses further points near the edges by about 1 meV.", "Each mass is that of one parabolic band with as many holes and the same conductivity or Seebeck coefficient.", "The values without an axis are for grains of all orientations side by side.", "While one sign of carrier conducts, the coefficient depends on how the relaxation time changes with energy, and not on its length. The second set of values has scattering in proportion to the density of states, which in doped crystals missed measurements by more, nearly always falling short, and sometimes had the wrong sign.", "Doping only moves the Fermi level in the static crystal's bands, which is crude at 10²¹ per cm³. Phonon drag and polarons are left out, and whether the crystal can be so doped or so heated isn't calculated.", "The remaining notes are on the crystal's structure and ground state.", "Without spin–orbit coupling, the gap in r²SCAN of a compound of Pb, Bi or Po can be far wider than the real one, as it is in PbTe and Bi₂Te₃.", "With spin–orbit coupling a gap in r²SCAN is usually too narrow, so it needn't be nearer the real one than the gap without."], "caution": "Some of these results are doubtful; see the notes after them.", "values": {"net_doping_per_cm3": [1e+18, 1e+19, 1e+20, 1e+21], "seebeck_coefficient_microvolt_per_K": {"300 K": [687, 488, 294, 118], "600 K": [760, 561, 364, 168], "900 K": [789, 591, 392, 193]}, "seebeck_coefficient_with_scattering_by_density_of_states_microvolt_per_K": {"300 K": [628, 430, 239, 96], "600 K": [732, 533, 337, 157], "900 K": [778, 579, 382, 190]}, "seebeck_coefficient_by_axis_microvolt_per_K": {"a": {"300 K": [683, 485, 290, 115], "600 K": [756, 558, 360, 165], "900 K": [786, 588, 389, 190]}, "c": {"300 K": [691, 493, 298, 121], "600 K": [764, 566, 368, 172], "900 K": [793, 595, 396, 197]}}, "conductivity_over_relaxation_time_1e18_per_ohm_m_s": {"300 K": [0.017, 0.17, 1.7, 15], "600 K": [0.015, 0.15, 1.5, 14], "900 K": [0.013, 0.13, 1.3, 12]}, "conductivity_over_relaxation_time_by_axis_1e18_per_ohm_m_s": {"a": {"300 K": [0.015, 0.14, 1.4, 13], "600 K": [0.012, 0.12, 1.2, 11], "900 K": [0.011, 0.11, 1.1, 10]}, "c": {"300 K": [0.022, 0.22, 2.1, 20], "600 K": [0.02, 0.2, 1.9, 19], "900 K": [0.018, 0.18, 1.8, 17]}}, "fermi_level_below_the_valence_band_top_eV": {"300 K": [-0.14, -0.08, -0.02, 0.07], "600 K": [-0.34, -0.22, -0.1, 0.04], "900 K": [-0.55, -0.38, -0.19, 0.0]}, "conductivity_mass_in_electron_masses": {"300 K": [1.7, 1.7, 1.7, 1.8], "600 K": [1.9, 1.9, 1.9, 2.0], "900 K": [2.1, 2.1, 2.2, 2.3]}, "seebeck_mass_in_electron_masses": {"300 K": [4.5, 4.5, 4.5, 4.4], "600 K": [3.9, 3.9, 3.9, 3.6], "900 K": [3.3, 3.3, 3.3, 3.0]}, "highest_power_factor_over_relaxation_time_1e10_W_per_m_K2_s": {"300 K": 23, "600 K": 39, "900 K": 47}, "doping_at_that_power_factor_per_cm3": {"300 K": 6e+20, "600 K": 9e+20, "900 K": 1e+21}, "seebeck_coefficient_at_that_power_factor_microvolt_per_K": {"300 K": 153, "600 K": 178, "900 K": 193}, "gap_of_these_bands_eV": 5.26}, "structure": {"cell": {"a": 5.523, "c": 15.387}, "sites": [["Bi", "3a", 0, 0, 0], ["In", "3b", 0, 0, 0.5], ["F", "18f", 0.0174, 0.3759, 0.2464]], "relaxed_in": "r²SCAN", "starting_structure": "a calculated one from the Alexandria database"}, "ground_state": {"method": "r²SCAN", "program": "dft", "energy_above_hull_meV_per_atom": 52, "magnetic_order": "none"}, "notes_on_the_results": {"notes": ["The bands are r²SCAN's, corrected by a fit to HSE06's own levels at 46 k-points. Near the edges the fit misses a point that is left out of it by about 1 meV, on average.", "The bands have a gap of 5.26 eV, against a gap of 4.36 eV in r²SCAN with spin–orbit coupling.", "Within 0.3 eV of their top, the valence bands have maxima at the zone-boundary point k = (0, 0.5, 1) (3 valleys). Here k is in the reciprocal axes of the conventional cell. Valleys with a barrier of under 15 meV between them count as one.", "The highest power factor is sought among the dopings of 10¹⁷ to 10²¹ per cm³ that give the coefficient the carriers' own sign, and leave the Fermi level within 0.5 eV of the gap. At 900 K it is still rising at one of those limits."]}, "run_times": {"this_property": ["r²SCAN+SOC single point with band energies, 3 runs (8 atoms, 4×4×4 k-mesh): from 8 s (bands at 56 k-points) to 16 s (bands at 124 k-points) on 16 vCPUs, summing to 36 s.", "r²SCAN+SOC single point with band energies, 2 runs (8 atoms, 4×4×4 k-mesh): 7 s (bands at 7 k-points) and 12 s (bands at 10 k-points) on 4 vCPUs (AMD EPYC).", "Gaussian-process model of a hybrid's correction to the bands, 3 runs: 1 to 2 s each on 4 vCPUs (Intel Xeon), summing to 4 s.", "HSE06+SOC single point with band energies, 2 runs (8 atoms, 50 k-points, light settings): 60 s (bands at 16 k-points) and 76 s (bands at 20 k-points) on 16 vCPUs (AMD EPYC).", "BoltzTraP2, band interpolation and Boltzmann transport (8 atoms, 2 bands, 270 irreducible k-points): 3 s on 4 vCPUs (Intel Xeon).", "BoltzTraP2, band interpolation and search for valleys (8 atoms, 2 bands, 270 irreducible k-points): 2 s on 4 vCPUs (Intel Xeon).", "Together these used 48 vCPU-minutes."]}}